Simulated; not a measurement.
{"formula": "C15H14N2O4", "space_group": "C2/c", "property": "orbital make-up of the electronic states", "method": {"name": "r²SCAN+rVV10, with Löwdin's projections of the states", "program": "our DFT code", "known_error": "In our tests on 61 crystals, our DFT code and VASP agreed within 0.05 eV on a centre and 1 point on a share nine times in ten, but another choice of orbitals often changes a share by 10 to 60% of itself, and typically moves a centre by 0.1 eV, or by 0.3 for an early metal's d and 0.7 for a metal's p."}, "notes": ["Our DFT code projects the states on free atoms' orbitals, made orthogonal by Löwdin's method, and our own script averages over energy, so counts and shares are approximate.", "A shell's centre is the mean energy of the middle 80% of its filled states, over all its element's atoms, and its marks are the means around their 10% and 90% points. Its count includes its share of the bonds, so a formally empty shell has one too.", "What a shell has below the lowest energy that is counted, as in the 2s bands of N, O and F, is left out, so its count can be short.", "Energies are from the valence-band top, and states are counted down to −12 eV. A shell may have gaps between its marks, so its centre is a mean and needn't be a level. Weight in a distant band can pull a mark far out, and the centre too.", "The shares of the highest filled and the lowest empty state are means over any states that are degenerate with them. Those within 0.3 eV can differ, since a flatter band nearby can outweigh that state.", "The rest of the states lies in shells that aren't named, such as most elements' outer s, or in no orbital, as between the atoms.", "The remaining notes are on the crystal's structure and ground state.", "In a crystal of molecules, the gap in r²SCAN+rVV10 was typically 35 to 45% narrower than by G₀W₀ in our tests."], "structure": {"cell": {"a": 22.305, "b": 4.879, "c": 11.774, "beta": 97.55}, "sites": [["C", "4e", 0, 0.0798, 0.25], ["C", "8f", 0.0141, 0.0858, 0.8583], ["C", "8f", 0.0846, 0.4131, 0.9395], ["C", "8f", 0.1319, 0.3856, 0.4178], ["C", "8f", 0.1511, 0.1938, 0.5022], ["C", "8f", 0.1575, 0.3796, 0.316], ["C", "8f", 0.1943, 0.0027, 0.481], ["C", "8f", 0.2014, 0.1839, 0.3041], ["H", "8f", 0.0242, 0.2106, 0.6238], ["H", "8f", 0.0273, 0.0472, 0.4315], ["H", "8f", 0.038, 0.2131, 0.2377], ["H", "8f", 0.1319, 0.1917, 0.5821], ["H", "8f", 0.1437, 0.5235, 0.2477], ["H", "8f", 0.2098, 0.1533, 0.044], ["H", "8f", 0.2236, 0.1803, 0.2273], ["O", "8f", 0.0636, 0.2713, 0.8456], ["O", "8f", 0.0669, 0.384, 0.032], ["N", "8f", 0.2195, -0.0029, 0.3842]], "relaxed_in": "r²SCAN+rVV10", "starting_structure": "a measured one from the Crystallography Open Database"}, "values": {"filled_shells": {"C 2p": {"electrons_per_atom": 2.7, "centre_eV": -4.83, "lower_mark_eV": -9.4, "upper_mark_eV": -1.1}, "H 1s": {"electrons_per_atom": 0.7, "centre_eV": -5.25, "lower_mark_eV": -9.6, "upper_mark_eV": -2.2}, "O 2p": {"electrons_per_atom": 4.4, "centre_eV": -3.66, "lower_mark_eV": -7.7, "upper_mark_eV": -1.0}, "N 2p": {"electrons_per_atom": 3.6, "centre_eV": -3.1, "lower_mark_eV": -9.0, "upper_mark_eV": -0.2}}, "shares_within_0.3_eV_of_the_valence_band_top_percent": {"N 2p": 56, "C 2p": 20, "H 1s": 5, "O 2p": 2, "the rest": 16}, "shares_within_0.3_eV_of_the_conduction_band_bottom_percent": {"C 2p": 61, "N 2p": 18, "O 2p": 16, "H 1s": 1, "the rest": 4}, "shares_of_the_highest_filled_state_percent": {"N 2p": 57, "C 2p": 20, "H 1s": 3, "O 2p": 2, "the rest": 17}, "shares_of_the_lowest_empty_state_percent": {"C 2p": 60, "O 2p": 18, "N 2p": 18, "H 1s": 1, "the rest": 3}}, "ground_state": {"method": "r²SCAN+rVV10", "program": "our DFT code", "energy_above_hull_meV_per_atom": 228, "magnetic_order": "none"}, "notes_on_the_results": {"notes": ["The remaining notes are on the crystal's structure and ground state.", "Its volume ends 6% smaller than in the measured structure from which it began. The calculation leaves out thermal and zero-point expansion."]}, "run_times": {"this_property": ["Our DFT code, r²SCAN+rVV10 single point with density of states (70 atoms, 108 k-points, 720-point k-mesh for the density of states): 5.3 min on 16 vCPUs (Intel Xeon)."]}}